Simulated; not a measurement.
{"formula": "Cs4Mg3H10", "space_group": "Cmce", "property": "point defect", "of": {"defect": "Cu on Mg's site", "site": ["Mg", "4a", 0, 0, 0]}, "method": {"name": "HSE06 supercell at one k-point, with the atoms held where r²SCAN left them after a search in PBEsol, and corrected for its size", "program": "VASP 6.6.1, with our DFT code for the band gap and the permittivities, and pydefect 0.10.1 for the correction", "known_error": "Twelve levels of V to Ni in five semiconductors, none an oxide or halide, lay 0.2 eV too near the valence band on average and up to 0.75."}, "notes": ["VASP then ran HSE06 on five of the defect's structures and on the perfect cell, with the atoms held. Those are the states that were stable in r²SCAN or might become so, with any other spin that lay lowest in PBEsol but that neither of the two could hold, and the hybrid hasn't tested any other charge. The valence-band top is the perfect cell's highest level, moved by r²SCAN's step from its k-point to the true top, and the gap of 4.3 eV is HSE06's by our DFT code.", "Where Cu has a partly filled d or f shell, its levels are less sure, since its structures and spins come from semilocal functionals, and a hybrid too can misplace such a shell.", "Each charge's spin was chosen at a k-point that splits degenerate levels, and in PBEsol unless another came close there, so a higher one may be the true one. Only the nearest neighbours are listed, so longer bonds may be left out.", "The remaining notes are on the crystal's structure and ground state.", "The measured crystal that matches it was made under high pressure, and may be only metastable at normal pressure.", "The gap in r²SCAN is typically 20 to 30% too narrow, by our tests."], "caution": "Some of these results are doubtful; see the notes after them.", "values": {"host_band_gap_eV": 4.27, "stable_charges": [3, 2, 1, -1], "further_charges_may_be_stable": true, "transition_levels": [{"charges": "+3/+2", "above_valence_band_eV": 0.43, "below_conduction_band_eV": 3.84}, {"charges": "+2/+1", "above_valence_band_eV": 0.69, "below_conduction_band_eV": 3.58}, {"charges": "+1/-1", "above_valence_band_eV": 2.56, "below_conduction_band_eV": 1.71}]}, "structure": {"cell": {"a": 6.236, "b": 14.729, "c": 13.708}, "sites": [["Cs", "8f", 0, 0.0464, 0.3609], ["Cs", "8f", 0, 0.2459, 0.1056], ["Mg", "4a", 0, 0, 0], ["Mg", "8f", 0, 0.1168, 0.8441], ["H", "8e", 0.25, 0.3918, 0.25], ["H", "8f", 0, 0.0235, 0.1416], ["H", "8f", 0, 0.2553, 0.3535], ["H", "16g", 0.2056, 0.0945, 0.9603]], "relaxed_in": "r²SCAN", "starting_structure": "a measured one, of the deuterated compound, from the Crystallography Open Database"}, "ground_state": {"method": "r²SCAN", "program": "our DFT code", "energy_above_hull_meV_per_atom": 0, "magnetic_order": "none"}, "notes_on_the_results": {"notes": ["Charges from +3 to −3 were calculated, in a supercell of 102 atoms whose images lie 11.9 Å apart. There, at one mean-value k-point, away from Γ, VASP relaxed 25 defect structures with PBEsol, and then, with r²SCAN, the best at each charge that the defect held. A relaxation stops, often at its first step in the second functional, once it is predicted to gain under 4 meV more in the first or 8 meV in the second, and that gain is counted. One that runs out of steps may have up to 50 meV left. The size correction (after Kumagai and Oba) uses a static permittivity of 7.1 to 9.8 by axis. Of two sites it is on the one that is lowest at a charge of −1, by 0.06 eV in PBEsol. Its other charges were started only there, and on another site its levels may differ.", "As the Fermi level rises through the gap, the defect's charge goes from +3 to +2, then +1, then −1. (+3/+2) lies 0.43 eV above the valence-band top and 3.84 eV below the conduction-band bottom. (+2/+1) lies 0.69 eV above the valence-band top and 3.58 eV below the conduction-band bottom. (+1/−1) lies 2.56 eV above the valence-band top and 1.71 eV below the conduction-band bottom. It takes more than one electron at once, but there the charge 0 lies 0.06 eV higher, so near that a negative U isn't shown.", "Counting from the valence-band top, the study from r²SCAN's energies, in the same gap, has (+3/+2) at 0.54 eV; (+2/+1) at 0.64 eV; (+1/−1) at 2.61 eV.", "At a charge of −1, it has 4 H at 1.65 to 1.71 Å, where Mg had 6 H at 1.97 Å (of which 2 H are now 2.86 to 2.93 Å away), and lies 0.6 Å off the site. At a charge of +1, it has 4 H at 1.58 to 1.69 Å, where Mg had 6 H at 1.97 Å (of which 2 H are now 2.41 to 3.13 Å away), and one H atom has moved 3.1 Å off its site, and two H have formed a bond of 0.77 Å. At a charge of +2, with one unpaired electron and 59% of the atoms' spin on one Cu, it has 5 H at 1.62 to 2.10 Å, where Mg had 6 H at 1.97 Å (of which 1 H is now 2.65 Å away), and 2 H atoms have moved 2.8 to 2.9 Å off their sites, and two H have formed a bond of 0.75 Å. At a charge of +3, it has 4 H at 1.50 Å, where Mg had 6 H at 1.97 Å (of which 2 H are now 2.18 to 2.71 Å away), and 2 H atoms have moved 2.8 Å off their sites, and two H have formed a bond of 0.75 Å.", "In the study in r²SCAN, the last hole at a charge of +3 is bound hardly more deeply, if at all, than one that traps itself in the perfect crystal, which gains 0.39 eV with its self-interaction avoided. So it may belong or pass to the host, and that charge may not be stable. HSE06 often makes so wide a gap too narrow, by a few tenths of an eV or, in the widest, by over 2 eV, so levels may lie further from one edge or both than is given, and one just inside the true gap may be missed."]}, "run_times": {"this_property": ["Our DFT code, r²SCAN single point (34 atoms, 16 k-points): 19 s on 4 vCPUs (Intel Xeon).", "Our DFT code, HSE06 single point with band energies (34 atoms, 12 k-points, bands at 2 k-points): 2.5 min on 16 vCPUs (AMD EPYC).", "Our DFT code, r²SCAN single point with band energies (34 atoms, 40 k-points, bands at 4 k-points): 7 s on 16 vCPUs (AMD EPYC).", "Our DFT code, r²SCAN DFPT Γ-point phonons, permittivity and Born charges with their ground state (34 atoms, 16 k-points, further k-points of its own for the field's response): 74 s on 16 vCPUs (AMD EPYC).", "pydefect, finite-size charge corrections, 29 runs: 2 to 4 s each on 4 vCPUs (AMD EPYC), summing to 68 s.", "Its runs, timed or not, include those on the perfect crystal, and the semilocal search for the defect's structures."]}}